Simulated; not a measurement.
{"formula": "YAgSnTe3", "space_group": "P2_1/m", "property": "infrared spectrum", "method": {"name": "r²SCAN+rVV10, from the harmonic vibrations at Γ and the Born charges, with the response to a field in r²SCAN", "program": "dft", "known_error": "In our tests of r²SCAN on 200 measured infrared and Raman lines of 41 crystals, half of the frequencies were within 1.6% and nine in ten within 7%, soft ones worst, but no intensity was compared with a measurement."}, "notes": ["By symmetry, the optical modes are 12Ag + 6Bg, seen in Raman spectra alone; and 5Au + 10Bu, seen in infrared spectra alone.", "Only a few kinds of bond are examined in naming a mode's motion, so it may also stretch others.", "The lines are at their harmonic, transverse frequencies, and a negative one is imaginary. Stability away from Γ wasn't calculated. Intensities are areas, averaged over directions and for a mole of the formula as it's written. A relative one has the largest as 100, and is null where symmetry forbids the line. Brackets give the direction of the field that is absorbed. Only the main shares of the kinetic energy are given.", "The values leave out spin–orbit coupling.", "The remaining notes are on the crystal's structure and ground state.", "r²SCAN+rVV10 puts Cu's and Ag's filled d levels too high, so such a compound's gap is typically 0.6 to 1.1 eV too narrow, and can close."], "caution": "Some of these results are doubtful; see the notes after them.", "structure": {"cell": {"a": 8.715, "b": 4.3, "c": 9.898, "beta": 104.08}, "sites": [["Ag", "2e", 0.0811, 0.25, 0.0834], ["Y", "2e", 0.6785, 0.25, 0.6722], ["Sn", "2e", 0.1981, 0.25, 0.7571], ["Te", "2e", 0.0847, 0.25, 0.3668], ["Te", "2e", 0.578, 0.25, 0.3481], ["Te", "2e", 0.7332, 0.25, 0.9905]], "relaxed_in": "r²SCAN+rVV10", "starting_structure": "a calculated one from the Alexandria database"}, "values": {"infrared_active_lines": 15, "strongest_line_cm-1": null, "as_calculated_for_the_unstable_structure": {"strongest_line_cm-1": null, "its_intensity_km_per_mol": null, "total_intensity_km_per_mol": 2100, "highest_polar_longitudinal_frequency_cm-1": 188, "lines": [{"frequency_cm-1": -37, "symmetry": "Au (∥ b)", "relative_intensity": 100, "raman_active": false, "kinetic_energy": "Sn 79%, Te 17%"}, {"frequency_cm-1": -32, "symmetry": "Bg", "relative_intensity": null, "raman_active": true, "kinetic_energy": "Sn 99%"}, {"frequency_cm-1": 35, "symmetry": "Bu (⊥ b)", "relative_intensity": 0, "raman_active": false, "kinetic_energy": "Te 52%, Ag 33%"}, {"frequency_cm-1": 37, "symmetry": "Ag", "relative_intensity": null, "raman_active": true, "kinetic_energy": "Sn 46%, Te 35%, Y 16%"}, {"frequency_cm-1": 40, "symmetry": "Ag", "relative_intensity": null, "raman_active": true, "kinetic_energy": "Sn 61%, Te 24%"}, {"frequency_cm-1": 45, "symmetry": "Au (∥ b)", "relative_intensity": 0, "raman_active": false, "kinetic_energy": "Ag 58%, Te 31%"}, {"frequency_cm-1": 52, "symmetry": "Bu (⊥ b)", "relative_intensity": 31, "raman_active": false, "kinetic_energy": "Sn 54%, Ag 27%, Te 18%"}, {"frequency_cm-1": 58, "symmetry": "Ag", "relative_intensity": null, "raman_active": true, "kinetic_energy": "Te 50%, Ag 40%"}, {"frequency_cm-1": 58, "symmetry": "Bg", "relative_intensity": null, "raman_active": true, "kinetic_energy": "Te 70%, Y 29%"}, {"frequency_cm-1": 66, "symmetry": "Bu (⊥ b)", "relative_intensity": 12, "raman_active": false, "kinetic_energy": "Te 47%, Sn 27%, Ag 17%"}, {"frequency_cm-1": 70, "symmetry": "Bg", "relative_intensity": null, "raman_active": true, "kinetic_energy": "Te 74%, Ag 24%"}, {"frequency_cm-1": 77, "symmetry": "Bu (⊥ b)", "relative_intensity": 77, "raman_active": false, "kinetic_energy": "Sn 62%, Te 34%"}, {"frequency_cm-1": 81, "symmetry": "Ag", "relative_intensity": null, "raman_active": true, "kinetic_energy": "Te 44%, Ag 24%, Sn 24%"}, {"frequency_cm-1": 87, "symmetry": "Au (∥ b)", "relative_intensity": 14, "raman_active": false, "kinetic_energy": "Te 72%, Ag 26%", "motion": "stretches Ag–Te"}, {"frequency_cm-1": 90, "symmetry": "Ag", "relative_intensity": null, "raman_active": true, "kinetic_energy": "Te 59%, Sn 27%"}, {"frequency_cm-1": 93, "symmetry": "Ag", "relative_intensity": null, "raman_active": true, "kinetic_energy": "Ag 61%, Te 30%"}, {"frequency_cm-1": 99, "symmetry": "Au (∥ b)", "relative_intensity": 0, "raman_active": false, "kinetic_energy": "Te 99%"}, {"frequency_cm-1": 101, "symmetry": "Bg", "relative_intensity": null, "raman_active": true, "kinetic_energy": "Te 99%"}, {"frequency_cm-1": 103, "symmetry": "Bu (⊥ b)", "relative_intensity": 38, "raman_active": false, "kinetic_energy": "Te 63%, Ag 26%", "motion": "stretches Ag–Te"}, {"frequency_cm-1": 103, "symmetry": "Ag", "relative_intensity": null, "raman_active": true, "kinetic_energy": "Te 78%"}, {"frequency_cm-1": 109, "symmetry": "Ag", "relative_intensity": null, "raman_active": true, "kinetic_energy": "Te 94%", "motion": "stretches Ag–Te"}, {"frequency_cm-1": 115, "symmetry": "Bu (⊥ b)", "relative_intensity": 7, "raman_active": false, "kinetic_energy": "Te 89%"}, {"frequency_cm-1": 117, "symmetry": "Bg", "relative_intensity": null, "raman_active": true, "kinetic_energy": "Ag 75%, Te 25%", "motion": "stretches Ag–Te"}, {"frequency_cm-1": 117, "symmetry": "Bu (⊥ b)", "relative_intensity": 3, "raman_active": false, "kinetic_energy": "Te 77%, Ag 21%", "motion": "stretches Ag–Te"}, {"frequency_cm-1": 124, "symmetry": "Ag", "relative_intensity": null, "raman_active": true, "kinetic_energy": "Te 77%, Ag 18%"}, {"frequency_cm-1": 132, "symmetry": "Au (∥ b)", "relative_intensity": 86, "raman_active": false, "kinetic_energy": "Y 74%, Te 26%"}, {"frequency_cm-1": 132, "symmetry": "Bg", "relative_intensity": null, "raman_active": true, "kinetic_energy": "Y 69%, Te 31%"}, {"frequency_cm-1": 132, "symmetry": "Bu (⊥ b)", "relative_intensity": 6, "raman_active": false, "kinetic_energy": "Te 59%, Ag 33%", "motion": "stretches Ag–Te"}, {"frequency_cm-1": 136, "symmetry": "Ag", "relative_intensity": null, "raman_active": true, "kinetic_energy": "Te 66%, Ag 25%", "motion": "stretches Ag–Te"}, {"frequency_cm-1": 145, "symmetry": "Bu (⊥ b)", "relative_intensity": 49, "raman_active": false, "kinetic_energy": "Y 59%, Te 35%"}, {"frequency_cm-1": 148, "symmetry": "Ag", "relative_intensity": null, "raman_active": true, "kinetic_energy": "Y 72%, Te 23%"}, {"frequency_cm-1": 165, "symmetry": "Ag", "relative_intensity": null, "raman_active": true, "kinetic_energy": "Y 72%, Te 19%"}, {"frequency_cm-1": 171, "symmetry": "Bu (⊥ b)", "relative_intensity": 42, "raman_active": false, "kinetic_energy": "Y 76%, Te 16%"}]}}, "ground_state": {"method": "r²SCAN+rVV10", "program": "dft", "energy_above_hull_meV_per_atom": 48, "magnetic_order": "none"}, "notes_on_the_results": {"notes": ["The mode at 37i cm⁻¹ would give the strongest line if its frequency were real. The second strongest line, at 132 cm⁻¹, is 86% as strong as the strongest, so a small error could make them change places. No line or strength counts as a value, since the structure is unstable.", "The Born charges, as means over directions and each element's atoms, are 0.72 for Ag, 4.21 for Y, 5.05 for Sn and −3.32 for Te. A line's dipole needn't follow from the mean Born charges, since their principal values run from 0.37 to 0.98 for Ag, from 3.59 to 6.59 for Sn and from −4.35 to −1.31 for Te.", "An imaginary frequency means that in r²SCAN+rVV10 the crystal would distort along that vibration. Moving the atoms along the vibration at 37i cm⁻¹ would lower the space group to P2_1."]}, "run_times": {"this_property": ["r²SCAN+rVV10 finite-difference Γ-point phonons with their ground state, 2 runs (12 atoms): 5.0 min (72 k-points) and 8.4 min (240 k-points) on 16 vCPUs (Intel Xeon).", "r²SCAN DFPT permittivity and Born charges with their ground state (12 atoms, 72 k-points, further k-points of its own for the field's response): 71 s on 16 vCPUs (AMD EPYC).", "Together these used 3.9 vCPU-hours."]}}